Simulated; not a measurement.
{"material": "Na(110) on C(0001) (graphite structure)", "family": "metal films on covalent crystals", "design": {"metal": "Na(110)", "substrate": "graphite(0001)"}, "interface": "Na(110) on C(0001) (graphite structure)", "metal_structure": "bcc", "model": "A clean film on a clean face, at 0 K. It is strained to a common cell with at least six of its atoms to a layer, and never to a smaller one or a multiple of that, even where the two lattices match, so it usually meets the face at many different sites. The work of adhesion is the work to part them, or twice the metal's surface energy if that is less. The contact angle follows from it by the Young–Dupré equation.", "method": "r²SCAN+rVV10 with PAW at 450 eV, in the DFT code. The learned potential PET-MAD searched for the face's reconstruction and the film's placing, and DFT relaxed the lowest that it found, with the ceramic's lower half held and the film's outer layers rigid. There is no dipole correction. The ceramic's surface energy is for a slab 50 Å thick, with four times the layers of the one under the film and all its atoms free, by r²SCAN+rVV10, with its own PAW datasets and a smooth cutoff centred on 450 eV, with a dipole correction and 0.05 eV of smearing. A slab half as thick gives the same within 1%. Each material's crystal, the ceramic's surface energy, the metal's and an insulator's band edges were calculated once beforehand, and aren't among this design's timed runs. The crystals and edges are from the DFT code, and a surface energy whose method isn't given above is from the DFT code.", "check_against_measurements": {"summary": "This method failed its check. The work of adhesion was compared with published wetting, mostly read at second hand. Nearly all is of liquid drops, whose works were divided by 0.78, the median ratio of the liquids' measured tensions to the calculated surface energies. On 27 pairs, changes were 0.65 J/m² off, where 0.45 was allowed and predicting none gives 0.61, and the values were 0.7 J/m² too high on average, perhaps because the measured faces were oxidised. Changes of metal on one crystal were 0.44 off, against 0.70, and changes of crystal 0.92, against 0.36. The angle was not scored, and the height and the barrier are unchecked. Only six of the listed crystals were compared, and no film of Sb, Bi or a compound.", "properties": {}}, "caution": "Some of these results are doubtful; see the notes after them.", "work_of_adhesion_J_per_m2": 0.41, "work_to_part_J_per_m2": 0.41, "work_to_part_before_sides_relax_J_per_m2": 0.41, "work_to_part_by_PET_MAD_J_per_m2": 0.22, "given_back_as_sides_relax_J_per_m2": {"film": 0.0, "ceramic": 0.0}, "contact_angle_degrees": 56, "metal_surface_energy_J_per_m2": 0.26, "ceramic_surface_energy_mean_of_both_faces_J_per_m2": 0.22, "first_layer_above_highest_ceramic_atom_angstrom": 2.75, "first_layer_to_nearest_ceramic_atom": {"Na–C": {"least_angstrom": 2.8, "mean_angstrom": 2.85, "film_atoms": 6, "film_atoms_near_the_least": 6, "near_means_within_angstrom": 0.35}}, "in_the_top_angstrom_of_a_cell_of_the_bare_face": "2 C", "area_angstrom2": 78.3, "film_principal_strains": [0.0311, 0.0103], "angle_as_laid_between_film_shortest_in_plane_bond_and_face_shortest_repeat_degrees": 0.0, "k_mesh": [4, 3, 1], "structure_relaxed_by_PET_MAD": {"cell_angstrom": [[-7.365, 0.0, 0.0], [3.683, -10.631, 0.0], [0.0, 0.0, 33.255]], "elements": ["C", "C", "C", "C", "C", "C", "C", "C", "C", "C", "C", "C", "C", "C", "C", "C", "C", "C", "C", "C", "C", "C", "C", "C", "C", "C", "C", "C", "C", "C", "C", "C", "C", "C", "C", "C", "C", "C", "C", "C", "C", "C", "C", "C", "C", "C", "C", "C", "C", "C", "C", "C", "C", "C", "C", "C", "C", "C", "C", "C", "C", "C", "C", "C", "C", "C", "C", "C", "C", "C", "C", "C", "C", "C", "C", "C", "C", "C", "C", "C", "C", "C", "C", "C", "C", "C", "C", "C", "C", "C", "C", "C", "C", "C", "C", "C", "C", "C", "C", "C", "C", "C", "C", "C", "C", "C", "C", "C", "C", "C", "C", "C", "C", "C", "C", "C", "C", "C", "C", "C", "Na", "Na", "Na", "Na", "Na", "Na", "Na", "Na", "Na", "Na", "Na", "Na", "Na", "Na", "Na", "Na", "Na", "Na", "Na", "Na", "Na", "Na", "Na", "Na"], "positions_angstrom": [[-2.492, -8.522, 5.5], [-3.719, -6.396, 5.5], [-4.947, -4.269, 5.5], [-6.174, -2.143, 5.5], [-0.037, -8.522, 5.5], [-1.264, -6.396, 5.5], [-2.492, -4.269, 5.5], [-3.719, -2.143, 5.5], [-4.947, -0.017, 5.5], [2.418, -8.522, 5.5], [1.191, -6.396, 5.5], [-0.037, -4.269, 5.5], [-1.264, -2.143, 5.5], [-2.492, -0.017, 5.5], [-0.037, -0.017, 5.5], [-1.264, -7.813, 5.5], [-2.492, -5.687, 5.5], [-3.719, -3.561, 5.5], [-4.947, -1.434, 5.5], [1.191, -7.813, 5.5], [-0.037, -5.687, 5.5], [-1.264, -3.561, 5.5], [-2.492, -1.434, 5.5], [-0.037, -9.939, 5.5], [-3.719, -7.813, 5.5], [-4.947, -5.687, 5.5], [1.191, -3.561, 5.5], [-0.037, -1.434, 5.5], [2.418, -9.939, 5.5], [-2.492, -9.939, 5.5], [-2.455, -8.505, 9.065], [-3.683, -6.378, 9.065], [-4.91, -4.252, 9.065], [-6.138, -2.126, 9.065], [0.0, -8.505, 9.065], [-1.228, -6.378, 9.065], [-2.455, -4.252, 9.065], [-3.683, -2.126, 9.065], [-4.91, 0.0, 9.065], [2.455, -8.505, 9.065], [1.228, -6.378, 9.065], [0.0, -4.252, 9.065], [-1.228, -2.126, 9.065], [-2.455, 0.0, 9.065], [0.0, 0.0, 9.065], [-2.455, -7.087, 9.065], [-3.683, -4.961, 9.065], [-4.91, -2.835, 9.065], [-6.138, -0.709, 9.065], [0.0, -7.087, 9.065], [-1.228, -4.961, 9.065], [-2.455, -2.835, 9.065], [-3.683, -0.709, 9.065], [-1.228, -9.213, 9.065], [2.455, -7.087, 9.065], [1.228, -4.961, 9.065], [0.0, -2.835, 9.065], [-1.228, -0.709, 9.065], [1.228, -9.213, 9.065], [-3.683, -9.213, 9.065], [-2.433, -8.504, 12.946], [-3.661, -6.377, 12.946], [-4.888, -4.251, 12.945], [-6.116, -2.125, 12.943], [0.022, -8.504, 12.948], [-1.206, -6.377, 12.947], [-2.433, -4.251, 12.943], [-3.661, -2.125, 12.942], [-4.888, 0.001, 12.946], [2.477, -8.504, 12.948], [1.249, -6.377, 12.949], [0.022, -4.251, 12.944], [-1.206, -2.125, 12.94], [-2.433, 0.001, 12.944], [0.022, 0.001, 12.944], [-1.206, -7.795, 12.948], [-2.433, -5.669, 12.945], [-3.661, -3.542, 12.942], [-4.888, -1.416, 12.942], [1.249, -7.795, 12.949], [0.022, -5.669, 12.948], [-1.206, -3.542, 12.943], [-2.433, -1.416, 12.941], [0.022, -9.921, 12.946], [-3.661, -7.795, 12.947], [-4.888, -5.669, 12.948], [1.249, -3.542, 12.945], [0.022, -1.416, 12.942], [2.477, -9.921, 12.945], [-2.433, -9.921, 12.945], [-2.403, -8.467, 16.381], [-3.631, -6.34, 16.371], [-4.857, -4.216, 16.366], [-6.086, -2.09, 16.375], [0.053, -8.469, 16.404], [-1.175, -6.339, 16.382], [-2.404, -4.215, 16.34], [-3.631, -2.09, 16.33], [-1.176, -10.596, 16.385], [2.506, -8.469, 16.406], [1.279, -6.34, 16.421], [0.05, -4.216, 16.365], [-1.178, -2.089, 16.33], [1.279, -10.595, 16.366], [-3.633, -10.594, 16.39], [-2.403, -7.05, 16.386], [-3.63, -4.924, 16.338], [-4.858, -2.797, 16.349], [-6.086, -0.674, 16.386], [0.052, -7.05, 16.42], [-1.177, -4.923, 16.345], [-2.403, -2.798, 16.334], [-3.633, -0.674, 16.352], [-1.177, -9.176, 16.4], [-4.858, -7.049, 16.412], [1.278, -4.923, 16.397], [0.049, -2.797, 16.367], [-1.176, -0.672, 16.349], [1.279, -9.177, 16.379], [-3.629, -9.175, 16.392], [-4.111, -15.92, 18.856], [-4.577, -12.08, 18.905], [-2.534, -19.229, 18.939], [-7.898, -16.058, 18.862], [-8.323, -12.18, 18.757], [-6.246, -19.494, 18.96], [-5.079, -17.6, 21.85], [-6.229, -14.056, 21.728], [-7.383, -10.509, 21.827], [-1.392, -17.594, 21.912], [-2.54, -14.039, 21.735], [-3.703, -10.495, 21.919], [-3.771, -15.813, 24.778], [-4.998, -12.269, 24.778], [-2.543, -19.356, 24.778], [-7.454, -15.813, 24.778], [-8.681, -12.269, 24.778], [-6.226, -19.356, 24.778], [-4.998, -17.585, 27.755], [-6.226, -14.041, 27.755], [-7.454, -10.498, 27.755], [-1.316, -17.585, 27.755], [-2.543, -14.041, 27.755], [-3.771, -10.498, 27.755]]}, "structure_relaxed_by_DFT": {"cell_angstrom": [[-7.365, 0.0, 0.0], [3.683, -10.631, 0.0], [0.0, 0.0, 33.255]], "elements": ["C", "C", "C", "C", "C", "C", "C", "C", "C", "C", "C", "C", "C", "C", "C", "C", "C", "C", "C", "C", "C", "C", "C", "C", "C", "C", "C", "C", "C", "C", "C", "C", "C", "C", "C", "C", "C", "C", "C", "C", "C", "C", "C", "C", "C", "C", "C", "C", "C", "C", "C", "C", "C", "C", "C", "C", "C", "C", "C", "C", "C", "C", "C", "C", "C", "C", "C", "C", "C", "C", "C", "C", "C", "C", "C", "C", "C", "C", "C", "C", "C", "C", "C", "C", "C", "C", "C", "C", "C", "C", "C", "C", "C", "C", "C", "C", "C", "C", "C", "C", "C", "C", "C", "C", "C", "C", "C", "C", "C", "C", "C", "C", "C", "C", "C", "C", "C", "C", "C", "C", "Na", "Na", "Na", "Na", "Na", "Na", "Na", "Na", "Na", "Na", "Na", "Na", "Na", "Na", "Na", "Na", "Na", "Na", "Na", "Na", "Na", "Na", "Na", "Na"], "positions_angstrom": [[-2.492, -8.522, 5.5], [-3.719, -6.396, 5.5], [-4.947, -4.269, 5.5], [-6.174, -2.143, 5.5], [-0.037, -8.522, 5.5], [-1.264, -6.396, 5.5], [-2.492, -4.269, 5.5], [-3.719, -2.143, 5.5], [-4.947, -0.017, 5.5], [2.418, -8.522, 5.5], [1.191, -6.396, 5.5], [-0.037, -4.269, 5.5], [-1.264, -2.143, 5.5], [-2.492, -0.017, 5.5], [-0.037, -0.017, 5.5], [-1.264, -7.813, 5.5], [-2.492, -5.687, 5.5], [-3.719, -3.561, 5.5], [-4.947, -1.434, 5.5], [1.191, -7.813, 5.5], [-0.037, -5.687, 5.5], [-1.264, -3.561, 5.5], [-2.492, -1.434, 5.5], [-0.037, -9.939, 5.5], [-3.719, -7.813, 5.5], [-4.947, -5.687, 5.5], [1.191, -3.561, 5.5], [-0.037, -1.434, 5.5], [2.418, -9.939, 5.5], [-2.492, -9.939, 5.5], [-2.455, -8.505, 9.065], [-3.683, -6.378, 9.065], [-4.91, -4.252, 9.065], [-6.138, -2.126, 9.065], [0.0, -8.505, 9.065], [-1.228, -6.378, 9.065], [-2.455, -4.252, 9.065], [-3.683, -2.126, 9.065], [-4.91, 0.0, 9.065], [2.455, -8.505, 9.065], [1.228, -6.378, 9.065], [0.0, -4.252, 9.065], [-1.228, -2.126, 9.065], [-2.455, 0.0, 9.065], [0.0, 0.0, 9.065], [-2.455, -7.087, 9.065], [-3.683, -4.961, 9.065], [-4.91, -2.835, 9.065], [-6.138, -0.709, 9.065], [0.0, -7.087, 9.065], [-1.228, -4.961, 9.065], [-2.455, -2.835, 9.065], [-3.683, -0.709, 9.065], [-1.228, -9.213, 9.065], [2.455, -7.087, 9.065], [1.228, -4.961, 9.065], [0.0, -2.835, 9.065], [-1.228, -0.709, 9.065], [1.228, -9.213, 9.065], [-3.683, -9.213, 9.065], [-2.443, -8.506, 12.452], [-3.671, -6.38, 12.453], [-4.898, -4.253, 12.454], [-6.126, -2.127, 12.453], [0.012, -8.506, 12.452], [-1.216, -6.38, 12.453], [-2.443, -4.253, 12.453], [-3.671, -2.127, 12.453], [-4.898, -0.001, 12.453], [2.467, -8.506, 12.452], [1.24, -6.38, 12.453], [0.012, -4.253, 12.453], [-1.216, -2.127, 12.453], [-2.443, -0.001, 12.453], [0.012, -0.001, 12.453], [-1.215, -7.797, 12.453], [-2.443, -5.671, 12.453], [-3.67, -3.544, 12.454], [-4.898, -1.418, 12.454], [1.24, -7.797, 12.453], [0.012, -5.671, 12.453], [-1.215, -3.544, 12.454], [-2.443, -1.418, 12.454], [0.012, -9.923, 12.453], [-3.67, -7.797, 12.453], [-4.898, -5.671, 12.454], [1.24, -3.544, 12.454], [0.012, -1.418, 12.453], [2.467, -9.923, 12.453], [-2.443, -9.923, 12.453], [-2.427, -8.473, 15.819], [-3.655, -6.348, 15.821], [-4.882, -4.221, 15.825], [-6.11, -2.095, 15.82], [0.027, -8.473, 15.825], [-1.2, -6.347, 15.82], [-2.427, -4.22, 15.822], [-3.654, -2.095, 15.816], [-1.2, -10.6, 15.821], [2.483, -8.473, 15.824], [1.256, -6.348, 15.823], [0.028, -4.22, 15.821], [-1.2, -2.095, 15.815], [1.255, -10.6, 15.821], [-3.655, -10.599, 15.821], [-2.427, -7.054, 15.824], [-3.654, -4.928, 15.819], [-4.882, -2.802, 15.82], [-6.11, -0.675, 15.821], [0.028, -7.054, 15.824], [-1.2, -4.928, 15.819], [-2.427, -2.802, 15.82], [-3.654, -0.676, 15.818], [-1.199, -9.181, 15.825], [-4.882, -7.054, 15.823], [1.256, -4.928, 15.825], [0.028, -2.802, 15.824], [-1.2, -0.675, 15.817], [1.256, -9.181, 15.82], [-3.655, -9.181, 15.823], [-3.708, -15.88, 18.52], [-5.023, -12.324, 18.597], [-2.523, -19.378, 18.6], [-7.418, -15.788, 18.626], [-8.715, -12.228, 18.517], [-6.214, -19.347, 18.602], [-4.977, -17.577, 21.465], [-6.213, -14.044, 21.504], [-7.464, -10.518, 21.46], [-1.3, -17.593, 21.476], [-2.531, -14.05, 21.435], [-3.779, -10.511, 21.468], [-3.769, -15.817, 24.47], [-4.997, -12.274, 24.47], [-2.542, -19.361, 24.47], [-7.452, -15.817, 24.47], [-8.68, -12.274, 24.47], [-6.224, -19.361, 24.47], [-4.997, -17.589, 27.446], [-6.224, -14.046, 27.446], [-7.452, -10.502, 27.446], [-1.314, -17.589, 27.446], [-2.542, -14.046, 27.446], [-3.769, -10.502, 27.446]]}, "notes_on_the_results": {"warnings": ["The film lies on a thinner slab than the surface energy is for, and wasn't tried on a thicker one.", "PET-MAD has no long-range dispersion, and widens the gaps between this crystal's layers. The lowest is held 6% too wide. DFT may have stopped before the upper ones closed, so a rise of the whole top layer isn't the film's doing, and the work to part may be a little low."]}, "run_times": ["search of a film's placings with PET-MAD (144 atoms): 170 s on 16 vCPUs (AMD EPYC).", "r²SCAN+rVV10 relaxation of a slab, 5 runs (24 to 144 atoms): 14 to 421 s each on 16 vCPUs (AMD EPYC, Intel Xeon)."]}